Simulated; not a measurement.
{"molecule": "Nb(OEt)3", "what": "The cross section and rate for the ionisation of triethoxoniobium by electrons, with its polarisability, in the gas", "formula": "C6H15NbO3", "ligands": {"OEt": "ethoxo"}, "about": "Each species is calculated as one molecule in vacuum, in its lowest form found. Molecules are chosen to fill series, and some have never been made.", "series": ["The ions of M(OEt)3, in the gas", "The ions of NbX3, in the gas", "The ions of Nb(OEt)ₙ, in the gas"], "method": {"structure": "The lowest form found of the neutral, a singlet, from starts that the learned potential OrbMol-v2 proposed. It was relaxed in ωB97X-D3(BJ), in PySCF.", "cross_section": "The binary-encounter-Bethe (BEB) model of Kim and Rudd (Phys. Rev. A 50, 3954), a formula with no fitted constant, on the binding and kinetic energies of Hartree–Fock orbitals from PySCF 2.15.1. Those are in def2-TZVP. The level with the largest share (99%) of the orbital that ωB97X-D3(BJ)'s ion lacks is moved to ωB97M-V's vertical ionisation energy, as is any that lies above that, and the others keep Hartree–Fock's energies, which are often too deep. The rates depend strongly on those levels, so they're rougher than the peak. It's the total over all the ions that a collision gives, but leaves out excitation followed by autoionisation. Orbitals of like energies are listed together. Atoms beyond Ne have that basis uncontracted, and SBKJC core potentials, after Huo and Kim (Chem. Phys. Lett. 319, 576). Ionisation from those cores is left out.", "on_G₀W₀'s_levels": "The same sum, on ωB97X-D3(BJ)'s orbitals in that basis, with their binding energies from PySCF's G₀W₀ (density-fitted, by analytic continuation), and with no level moved. Each estimates a band of the photoelectron spectrum, without spin–orbit coupling, though beyond about 20 eV a real band often breaks up into satellites. Levels that DFT puts deeper than 40 eV only keep DFT's energies, and are marked so. A level's make-up is Löwdin's, in the free atoms' orbitals.", "dipole_and_polarisability": "ωB97M-V without its VV10 term, in PySCF, with all electrons in x2c-TZVPPall and diffuse functions. The polarisability is the electronic part alone, from the dipole in small static fields."}, "checks_against_measurements": ["On 1 measured peak cross section of a transition metal's compound, BEB on Hartree–Fock's levels is off by 0.30 Å² (2.0%), but that is too few to judge. BEB on G₀W₀'s levels is off by 9.7%.", "The rates, and the cross sections away from the peak, aren't checked.", "On 23 measured first photoelectron bands of transition metals' compounds (mostly closed shells), G₀W₀ is off by a mean of 0.25 eV (2.6%) and at most 0.7 eV, which passes the limit of 5% that was set beforehand. Their deeper levels aren't checked.", "On 16 measured polarisabilities (of hydrides, halides, three metallocenes and OsO4), ωB97M-V is off by a mean of 0.31 Å³ (3.6%), which passes the limit of 6% that was set beforehand, as do its trends. It had no case like this one, so this counts as unchecked."], "vertical_ionisation_energy_eV": {"ωB97M-V": 5.75, "PBE0-D3(BJ)": 5.47, "r²SCAN-D4": 5.31, "B2GP-PLYP-D3(BJ)": 5.52}, "Hartree–Fock_orbitals_[binding_eV,kinetic_eV,electrons]": [[6.9, 35.8, 2, "moved to the ionisation energy"], [11.7, 48.8, 2], [11.7, 54.7, 2], [12.2, 44.2, 4], [12.3, 50.1, 4], [14.4, 33.2, 12], [15.8, 43.7, 4], [16.3, 42.2, 2], [17.2, 45.8, 2], [17.5, 30.2, 6], [17.7, 43.4, 4], [22.6, 40.8, 6], [27.2, 40.6, 6], [35.3, 70.8, 4], [36.0, 70.9, 2], [45.6, 45.7, 2], [46.9, 45.4, 4], [75.6, 31.0, 2], [306.1, 436.0, 12], [558.9, 794.4, 6]], "BEB_cross_section_Å²": {"8 eV": 1.02, "10 eV": 1.79, "12 eV": 2.43, "15 eV": 4.42, "20 eV": 9.38, "30 eV": 17.2, "50 eV": 24.0, "70 eV": 25.7, "100 eV": 25.4, "200 eV": 20.6, "500 eV": 12.3, "1000 eV": 7.5}, "its_peak": {"eV": 78, "Å²": 25.8}, "BEB_rate_coefficient_for_Maxwellian_electrons_m³_per_s": {"kT = 2 eV": {"value": 2.3e-15, "with_the_methods'_highest_and_lowest_ionisation_energies": [2.3e-15, 3.2e-15]}, "kT = 3 eV": {"value": 9.6e-15, "with_the_methods'_highest_and_lowest_ionisation_energies": [9.6e-15, 1.2e-14]}, "kT = 5 eV": {"value": 4.2e-14, "with_the_methods'_highest_and_lowest_ionisation_energies": [4.2e-14, 4.7e-14]}, "kT = 10 eV": {"value": 1.8e-13, "with_the_methods'_highest_and_lowest_ionisation_energies": [1.8e-13, 1.9e-13]}}, "on_G₀W₀'s_levels": {"G₀W₀_levels_[binding_eV,kinetic_eV,electrons,make-up]": [[5.6, 33.2, 2, "66% Nb 4d, 30% Nb 5s"], [10.3, 59.3, 2, "72% O 2p"], [10.5, 52.1, 2, "66% O 2p, 20% H 1s"], [11.0, 47.0, 4, "46% O 2p, 24% H 1s"], [11.0, 53.0, 4, "57% O 2p, 24% C 2p"], [13.4, 33.8, 10, "47% C 2p, 34% H 1s"], [13.8, 31.2, 2, "51% C 2p, 37% H 1s"], [14.4, 42.4, 4, "56% C 2p, 29% O 2p"], [14.7, 41.0, 2, "48% C 2p, 32% O 2p"], [15.9, 46.0, 4, "39% O 2p, 34% C 2p"], [16.1, 29.2, 6, "56% C 2p, 23% H 1s"], [16.2, 44.3, 2, "40% O 2p, 34% C 2p"], [20.3, 42.4, 6, "31% C 2s, 29% H 1s"], [23.9, 42.3, 6, "50% C 2s, 26% H 1s"], [30.1, 70.9, 6, "62% O 2s"], [40.7, 45.9, 2, "99% Nb 4p", "DFT's"], [42.0, 45.0, 4, "92% Nb 4p", "DFT's"], [66.6, 31.1, 2, "97% Nb 4s", "DFT's"], [280.2, 435.5, 12, "99% C 1s", "DFT's"], [522.9, 793.8, 6, "100% O 1s", "DFT's"]], "BEB_cross_section_Å²": {"8 eV": 1.23, "10 eV": 2.07, "12 eV": 3.29, "15 eV": 6.1, "20 eV": 12.2, "30 eV": 21.0, "50 eV": 28.2, "70 eV": 29.8, "100 eV": 29.0, "200 eV": 23.2, "500 eV": 13.7, "1000 eV": 8.35}, "its_peak": {"eV": 74, "Å²": 29.8}, "BEB_rate_coefficient_for_Maxwellian_electrons_m³_per_s": {"kT = 2 eV": 2.9e-15, "kT = 3 eV": 1.2e-14, "kT = 5 eV": 5.3e-14, "kT = 10 eV": 2.3e-13}, "agreement": "Its first level, at 5.58 eV, is 3% below ωB97M-V's vertical ionisation energy. Its peak is 15% above that on Hartree–Fock's levels, and its rate at kT = 3 eV is 29% above theirs."}, "in_ωB97M-V": {"dipole_moment_D": 0.6, "mean_polarisability_Å³": 22.4}, "atoms_in_ωB97X-D3(BJ)_Å": "Nb 0.000 0.000 0.000; C -0.939 3.852 -0.252; C -0.672 2.870 -1.380; O -0.370 1.590 -0.881; H -1.174 4.850 -0.656; H -1.790 3.515 0.360; H -0.055 3.940 0.399; H -1.554 2.785 -2.039; H 0.175 3.210 -2.000; C 1.170 -3.764 -0.462; C 0.882 -2.728 -1.536; O 0.491 -1.504 -0.965; H 0.274 -3.940 0.153; H 1.982 -3.419 0.198; H 1.474 -4.720 -0.917; H 0.074 -3.073 -2.204; H 1.777 -2.552 -2.158; C 0.164 -1.866 3.464; C -0.144 -0.398 3.220; O -0.116 -0.097 1.846; H -0.577 -2.504 2.957; H 1.163 -2.120 3.076; H 0.140 -2.093 4.541; H 0.593 0.245 3.731; H -1.143 -0.139 3.612", "run_times": ["ωB97X-D3(BJ) relaxations of a neutral species, with its vibrations, and its single points in four functionals and with spin–orbit coupling, and its ions at that structure, its Hartree–Fock orbitals and its dipole in small fields, in PySCF (25 atoms): 1,895 s on 16 vCPUs (AMD EPYC).", "ωB97X-D3(BJ) single points of a neutral and its cation, with the neutral's Hartree–Fock orbitals and G0W0 levels, in PySCF (25 atoms): 327 s on 16 vCPUs (Intel Xeon)."]}